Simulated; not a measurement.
{"formula": "VFe2", "space_group": "I4/mmm", "property": "magnetocrystalline anisotropy and orbital moments", "method": {"name": "r²SCAN with spin–orbit coupling, in the projected form, by second variation, summed by tetrahedra", "program": "dft", "known_error": "On 20 ferromagnetic metals in our tests, given their measured structures and orders, it had the measured easy direction for 16 and the anisotropy constant within a factor of two for 10, but another order can reverse its sign. r²SCAN has no unique form for spins that can tilt. On 60 random magnets with small cells, in the DFT code but with smearing, older PAW data and coarser k-meshes, the spin–orbit part in its multicollinear form, which we trust less, differed from the projected form's by a median of 21%, and had the other sign for 6. In the projected form, second variation came within 10% of self-consistent runs for 56 of the 58 of those that had both."}, "notes": ["In the calculated order, spins are opposed in all of the Fe–V pairs at 2.52 Å and in none of the Fe–Fe pairs at 2.84 Å. The real crystal's pattern can be another.", "The anisotropy is for 0 K, and includes the dipolar energy. We haven't tested the orbital moments against measurements.", "The remaining notes are on the crystal's structure and ground state.", "r²SCAN can give a metal moments that are too large, or that the real one lacks, and can choose the wrong order."], "structure": {"cell": {"a": 2.941, "c": 8.515}, "sites": [["V", "2a", 0, 0, 0], ["Fe", "4e", 0, 0, 0.3334]], "relaxed_in": "r²SCAN", "starting_structure": "a calculated one from the Alexandria database"}, "values": {"anisotropy_constant_MJ_per_m3": -1.01, "anisotropy_energy_meV_per_magnetic_atom": -0.077, "easy_plane_at_right_angles_to": "c", "direction_is_clear_of_the_k_point_error": true, "field_that_turns_it_out_of_the_plane_T": 2.3, "spin_magnetisation_T": 1.09, "orbital_moments_μB": {"spins along c": {"V": -0.024, "Fe": 0.048}, "spins along a": {"V": -0.028, "Fe": 0.05}}}, "ground_state": {"method": "r²SCAN", "program": "dft", "energy_above_hull_meV_per_atom": 0, "magnetic_order": "ferrimagnetic"}, "notes_on_the_results": {"notes": ["Spin–orbit coupling is added to the collinear state by second variation. In r²SCAN the spin moments within atomic spheres are V −1.37, Fe 2.65 μB. The magnetic atoms are taken to be those of V and Fe.", "The spins lie in the plane at right angles to c. Along c they cost 0.077 meV per magnetic atom more, so K = −1.01 MJ/m³, to within about 0.03 from the k-points and how they are summed.", "In meV per magnetic atom, the energy along a less that along c is made of −0.053 from spin–orbit coupling in second variation with smearing, +0.003 from removing the smearing and −0.027 from the dipolar fields between the atoms (without a sample's shape). Half the change in each element's spin–orbit energy is V −0.012, Fe −0.042. That splits what two elements cause together equally between them, and would add up to the first part if second order were exact.", "Orbital moments are means over a site's atoms, projected on orthogonalised (Löwdin) atomic orbitals, in second variation, and positive where parallel to the atom's spin.", "As a magnet it has no easy axis, and so no magnetic hardness.", "The dipolar part is summed over the spin density of the run without spin–orbit coupling. It leaves out each atom's field on itself, taking an atom to be all the points that lie nearest to it. With touching spheres as the atoms, it would be −0.026 meV per magnetic atom, in place of −0.027.", "In its projected form, r²SCAN sees the spin density only along the direction that is being tested, so a tilt of the spins away from that direction has no exchange field.", "The finest k-mesh has 9,000 points. The directions' energies are summed on it by tetrahedra, which have no smearing but converge more slowly with the k-mesh. The density, the spin and orbital moments and the elements' shares have a Gaussian smearing of 0.1 eV. The PAW data and the cutoff, of 561 eV, are the defaults of the DFT code."]}, "run_times": {"this_property": ["r²SCAN single point (3 atoms, 1,125 k-points, spin-polarised): 11 s on 4 vCPUs (Intel Xeon).", "NumPy and SciPy, dipolar sum over the spin density: 1 s on 4 vCPUs (Intel Xeon).", "r²SCAN single point with force-theorem magnetic anisotropy, continued from the converged state (3 atoms, 1,125 k-points, 9,000-point k-mesh for the non-self-consistent bands, spin-polarised): 78 s on 4 vCPUs (Intel Xeon).", "Together these used 6.0 vCPU-minutes."]}}